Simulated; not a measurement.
{"formula": "ZrBi2", "space_group": "Pnnm", "property": "Bader charges", "method": {"name": "r²SCAN+rVV10, with Bader's analysis of the density", "program": "our DFT code", "known_error": "In our tests on over 100 crystals, our DFT code's and VASP's mean charges of an element differed by 0.01 e in the median, and by about 0.3 e at most, in perchlorates, where our DFT code's match a calculation with all the electrons."}, "notes": ["Sites are numbered by element in the order of the structure's list, and are given only where an element's atoms differ by 0.05 e or more.", "A Bader charge is not an oxidation state: in a salt it's usually smaller, and in an alloy it also counts how the atoms share the space.", "Our own script averages the atoms' charges, and gives any maximum of the density on a bond between two like atoms of a non-metal or metalloid to those atoms.", "Electrons between the atoms, as in an electride, count as an atom's unless the density has a maximum there.", "The values leave out spin–orbit coupling."], "caution": "The crystal's structure or ground state is in some doubt; see the notes after the results.", "structure": {"cell": {"a": 10.303, "b": 15.545, "c": 4.024}, "sites": [["Zr", "4g", 0.0214, 0.2488, 0], ["Zr", "4g", 0.1639, 0.506, 0], ["Bi", "4g", 0.122, 0.0571, 0], ["Bi", "4g", 0.2671, 0.6995, 0], ["Bi", "4g", 0.344, 0.348, 0], ["Bi", "4g", 0.4875, 0.8944, 0]], "relaxed_in": "r²SCAN+rVV10", "starting_structure": "a calculated one from the Materials Project"}, "values": {"mean_charges_e": {"Zr": 1.33, "Bi": -0.66}, "charges_of_unlike_sites_e": {"Zr1": 1.35, "Zr2": 1.3, "Bi1": -0.48, "Bi2": -0.54, "Bi3": -0.55, "Bi4": -1.09}, "mean_basin_volumes_Å3": {"Zr": 16.9, "Bi": 31.8}}, "ground_state": {"method": "r²SCAN+rVV10", "program": "our DFT code", "energy_above_hull_meV_per_atom": 0, "magnetic_order": "none"}, "notes_on_the_results": {"notes": ["The remaining notes are on the crystal's structure and ground state.", "Learned potentials relaxed some other structures of this formula and put them higher, and DFT didn't calculate them, so one may still be lower.", "Spin–orbit coupling takes the ground state's density of states at the Fermi level from 0.21 to 0.25 per eV per atom."]}, "run_times": {"this_property": ["Our DFT code, r²SCAN+rVV10 single point with Bader charges (24 atoms, 168 k-points): 42 s on 16 vCPUs (AMD EPYC)."]}}